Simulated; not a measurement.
{"property": "capture of carriers at a defect's level", "host": "wurtzite AlN", "formula": "AlN", "space_group": "P6_3mc", "defect": "Hf on a site of Al next to an interstitial H", "symbol": "Hf_Al–H_i", "level": "(0/-1)", "series": ["Capture at the levels of Hf_Al–H_i in wurtzite AlN", "Capture at the (0/-1) level of Hf_Al in wurtzite AlN, alone and with a neighbouring defect", "Capture at the (0/-1) level of H_i in wurtzite AlN, alone and with a neighbouring defect"], "method": "Every value is calculated by DFT, and not measured, in our plane-wave PAW DFT code. Each is under its method's name: the screened hybrid HSE06; DD-r²SCAN, which is r²SCAN with a share of 1/ε∞ = 0.236 of unscreened exact exchange; the middle-range hybrid HISS; or plain r²SCAN, whose gap is too narrow. The cell has 160 sites, on r²SCAN's lattice, with one mean-value k-point and smooth cutoffs centred on 480 eV (HSE06 and HISS) and 510 eV (DD-r²SCAN and r²SCAN). Each charge's start came from a search of many sites, shapes and spins in r²SCAN and HSE06, on an earlier build. HSE06 relaxed those starts. To find two states that a downhill path joins, one charge's structure is then given the other charge and relaxed. Each method relaxed both states at those spins, and followed each along the line through the minima, with closed shells kept unpolarised. Lower electronic states were searched for at both minima's structures, and not at the other points. The points take a looser SCF tolerance than the default, which moved a test's energy by under 0.2 meV. Where the carrier leaves its orbital on the defect, the difference of the two curves is extended as a straight line. Levels have Kumagai and Oba's correction (Phys. Rev. B 89, 195205), and count from that method's own band edges. The ions beyond the cell are added, as a second vibration that a point charge displaces, to the relaxation energies, Huang–Rhys factors, light, barriers and cross-sections. Cross-sections follow Alkauskas, Yan and Van de Walle (Phys. Rev. B 90, 075202), on each method's anharmonic curves. All take HSE06's electron–phonon coupling with the bands within 26 meV of the edge, uncorrected for the cell's charge, and a point charge's Sommerfeld factor at HSE06's harmonic mean mass. That analysis is by our own code. There is no spin–orbit coupling, dispersion term, vibrational entropy or narrowing of the gap by vibrations.", "lab_check": {"result": "This kind missed most of the marks that were set before it was compared with measurements. Only its levels passed. The figures are HSE06's, mostly for Si, Ge and GaN, and no gate oxide or silicon nitride was checked.", "levels": "Passed in HSE06 and DD-r²SCAN, and missed in the other two. 55 of 57 were found, and missed by 0.13 eV on average (10% of the gap), and by up to 0.67. DD-r²SCAN's missed by 0.13, HISS's by 0.18 and r²SCAN's by 0.28. Differences within a host missed by 0.14 eV, which is 90% of their mean size, though those over 0.2 eV had the right sign in 93% of pairs. The only three in oxides (Ga₂O₃ and ZnO) were all about 0.4 eV too shallow (34 to 71% of their depth). HSE06's gaps of GaN and AlN are 8% too narrow, and the other hybrids' 5 to 16% too wide. Oxides' gaps may be further off.", "relaxation_energies": "Missed. 20 were too large by 0.17 eV on average (53% of the measured mean), as an offset and not a factor, and the other hybrids' were larger still. In GaN about 0.07 eV of that comes from how the measured ones are defined. Changes within a host were good to 28%, and those over 0.1 eV had the right sign in 96% of pairs. Ten phonon energies were 37% too low, largely as they leave out the ions beyond the cell.", "light": "Missed. All 16 energies were too low, by 0.45 eV on average (17%; DD-r²SCAN's missed by 12% and HISS's by 11%) and by up to 1.3 in ZnO, though changes over 0.2 eV within a host all had the right sign. Ten widths in GaN were within 11% on average, but their order was unreliable.", "cross_sections": "Missed badly. 30 of 44 got a value. The 16 that release under three times their relaxation energy were off by a median factor of 10, and by up to 10⁵. The other 14 were off by a median factor of about 6,000, and by up to 10¹⁰ or more, nearly all too low, as were all 7 at attractive centres.", "barriers": "Missed. The cross-sections' own had a value for only 11, which missed by 0.02 eV on average, or as much as their size. Of the 16 classical barriers on the curves, 8 were under 0.1 eV, and the rest were 0.12 to 2.3 eV. So a high barrier or a small cross-section here doesn't show that the real capture is slow."}, "known_error": "A random sample, of 69 levels of 25 defects, was repeated in HSE06 in a cell about twice as large, at one k-point. In gaps over 2 eV the levels moved by 0.3% of the gap on average, the relaxation energies by 1.5% of their mean and the barriers by 5% of theirs. In narrower gaps those were 1.3%, 7% and 27%, the last mostly in a few cases. Cross-sections typically moved under twofold, but at worst by over 10⁵ (in Ge). By the later, fuller set of those repeats, about one in nine distances between the minima, and one in seven Huang–Rhys factors, moved by 10% or more. Searching 26 crossings in all coordinates changed their barriers by about 20% of their mean, and lowered 5 by over 0.1 eV. In a small cell, VASP's HSE06 repeated 172 sums of the two relaxation energies to 0.3% of their mean in the wider gaps, and to 0.5% in the narrower. In one more it ended in another electronic state, and was 55% higher. A barrier that rests on an extended curve is rough. Searching 61 defects again, with three times the random moves, found a lower state at 7 of their 183 stable charges (4%).", "definitions": "Q is the mass-weighted distance along the straight line from the higher charge's minimum (x = 0) to the lower's (x = 1). A charge's relaxation energy is its energy at the other's structure above its own minimum. Its phonon energy is from the cell's curvature along Q about that minimum, and its Huang–Rhys factor counts the phonons in its relaxation. A barrier on the curves is the least classical energy at which the two states meet, with the carrier at its band's edge. Tunnelling or a crossing off the line can make a real activation energy far lower, and a repulsive centre's field adds to it. Marcus's is (released − λ)²/4λ, for the mean relaxation energy λ, where the two are within twofold. A capture is inverted if it releases more than the final charge's relaxation energy. Light's energies are vertical ones, between the level and that band's edge. They're given where they lie in the gap and both charges keep the carrier on the defect, and don't show that it glows. A width is at half height, for a Gaussian. It takes one vibration along the line for all those in the cell, and so is narrower than they would give wherever soft and stiff ones both take part. A cross-section is for direct capture by many phonons alone, into one final structure, and is the coefficient over √(3kT/m), with the density-of-states mass. It leaves out capture through excited or hydrogen-like states, other vibrations, Auger capture and light, so a real one can be far larger. The carrier is taken to be in its band, though many oxides trap holes by themselves. A host's atom between the sites, with an empty site beside it, has sometimes just swung aside by about 1 Å, with its bonds whole. A small v is a vacancy.", "notes_with_values_in_HSE06_unless_they_name_another_method": ["Some of these results are doubtful; see the notes after them."], "band_gap_eV": {"HSE06": 5.59, "DD-r²SCAN": 6.65, "HISS": 6.62, "r²SCAN": 4.91}, "level_above_valence_band_eV": {"HSE06": 5.44, "DD-r²SCAN": 5.94, "HISS": 5.99, "r²SCAN": 4.84}, "distance_between_the_minima_u½Å": {"HSE06": 2.42, "DD-r²SCAN": 2.5, "HISS": 2.47, "r²SCAN": 2.45}, "longest_move_of_an_atom_Å": {"HSE06": 0.14, "DD-r²SCAN": 0.15, "HISS": 0.15, "r²SCAN": 0.15}, "part_of_each_relaxation_energy_from_ions_beyond_the_cell_eV": 0.2, "states": [{"charge": 0, "net_spin_μB": 0, "structure_in_HSE06": "One H lies between the sites, with 2 Al at 1.81 to 1.82 Å and 1 Hf at 1.86 Å. One Hf lies on a 4-fold site of Al, with 1 H at 1.86 Å and 4 N at 2.04 to 2.10 Å. Those two atoms are 1.86 Å apart.", "relaxation_energy_eV": {"HSE06": 1.11, "DD-r²SCAN": 1.21, "HISS": 1.21, "r²SCAN": 1.13}, "phonon_energy_meV": {"HSE06": 36, "DD-r²SCAN": 37, "HISS": 38, "r²SCAN": 36}, "Huang_Rhys_factor": {"HSE06": 27.0, "DD-r²SCAN": 29.0, "HISS": 29.0, "r²SCAN": 27.0}}, {"charge": -1, "net_spin_μB": 1, "structure_in_HSE06": "One H lies between the sites, with 2 Al at 1.80 to 1.81 Å and 1 Hf at 1.87 Å. One Hf lies on a 4-fold site of Al, with 1 H at 1.87 Å and 4 N at 2.03 to 2.15 Å. Those two atoms are 1.87 Å apart.", "relaxation_energy_eV": {"HSE06": 0.75, "DD-r²SCAN": 0.88, "HISS": 0.83, "r²SCAN": 0.8}, "phonon_energy_meV": {"HSE06": 35, "DD-r²SCAN": 36, "HISS": 36, "r²SCAN": 35}, "Huang_Rhys_factor": {"HSE06": 18.0, "DD-r²SCAN": 21.0, "HISS": 19.0, "r²SCAN": 19.0}}], "electron_capture": {"reaction": "Hf_Al–H_i(0) + e⁻ → Hf_Al–H_i(-1)", "centre": "neutral", "energy_released_eV": {"HSE06": 0.16, "DD-r²SCAN": 0.71, "HISS": 0.63, "r²SCAN": 0.07}, "barrier_rests_on_an_extended_curve_in": "DD-r²SCAN and HISS", "barrier_on_the_curves_eV": {"HSE06": 0.17, "DD-r²SCAN": 0.02, "HISS": 0.04, "r²SCAN": 0.22}, "Marcus's_barrier_eV": {"HSE06": 0.16, "DD-r²SCAN": 0.03, "HISS": 0.04, "r²SCAN": 0.21}, "absorbed_light_that_frees_the_carrier_eV": {"HSE06": 1.27, "DD-r²SCAN": 1.92, "HISS": 1.84, "r²SCAN": 1.2}, "direct_multiphonon_cross_section_at_300_K_cm²": {"HSE06": 5.2e-17, "DD-r²SCAN": 1.7e-14, "HISS": 1.2e-14, "r²SCAN": 6e-18}, "its_range_among_the_hybrids_in_decades": 2.5, "in_HSE06": {"coupling_eV_per_u½Å": 0.07, "coupling_taken_at": "Hf_Al–H_i(-1)", "Sommerfeld_factor_at_300_K": 1.0, "coefficient_at_300_K_cm³_per_s": 1.1e-09, "cross_section_cm²": {"150 K": 3.1e-18, "450 K": 1.9e-16}, "its_activation_energy_near_300_K_eV": 0.09}}, "hole_capture": {"reaction": "Hf_Al–H_i(-1) + h⁺ → Hf_Al–H_i(0)", "centre": "attractive", "energy_released_eV": {"HSE06": 5.44, "DD-r²SCAN": 5.94, "HISS": 5.99, "r²SCAN": 4.84}, "barrier_on_the_curves_eV": {"HSE06": "over 2.5", "DD-r²SCAN": "over 2.5", "HISS": "over 2.5", "r²SCAN": "over 2.5"}, "Marcus's_barrier_eV": {"HSE06": "over 2.5", "DD-r²SCAN": "over 2.5", "HISS": "over 2.5", "r²SCAN": "over 2.5"}, "emitted_light_eV": {"HSE06": 4.32, "DD-r²SCAN": 4.73, "HISS": 4.78, "r²SCAN": 3.71}, "its_width_at_0_K_eV": {"HSE06": 0.56, "DD-r²SCAN": 0.58, "HISS": 0.58, "r²SCAN": 0.56}, "doubts_on_the_cross_section": "In HSE06 the capture releases over three times its relaxation energy, where one vibration gives far too little, and other routes usually take over. The coupling along the line is very weak, as it is where symmetry forbids it, so other vibrations, or a band just past the edge, may carry the capture. An attractive centre often captures much faster through its hydrogen-like states.", "direct_multiphonon_cross_section_at_300_K_cm²": {"HSE06": "under 1e-24", "DD-r²SCAN": "under 1e-24", "HISS": "under 1e-24", "r²SCAN": "under 1e-24"}, "in_HSE06": {"coupling_eV_per_u½Å": 0.0035, "coupling_taken_at": "Hf_Al–H_i(-1)", "Sommerfeld_factor_at_300_K": 16.0}}, "agreement_between_methods": {"the_level_lies": {"in the gap's upper half": "HSE06, DD-r²SCAN, HISS and r²SCAN"}, "the_lower_barrier_on_the_curves_is": {"the electron's": "HSE06, DD-r²SCAN, HISS and r²SCAN"}, "the_electron's_capture_is": {"not inverted": "HSE06, DD-r²SCAN, HISS and r²SCAN"}, "the_hole's_capture_is": {"inverted": "HSE06, DD-r²SCAN, HISS and r²SCAN"}, "range_of_λ_among_the_hybrids_as_percent_of_its_mean": 11}, "atoms_in_HSE06": {"orbital_that_takes_the_carrier": "By Löwdin's projections at x = 0.5 and one k-point, which can make like atoms differ, it has 41% on Hf1 (mostly d), 10% on Al4 (mostly p), 9% on Al5 (mostly p) and 6% on N2 (mostly p), and 6% on the half of the atoms that is furthest from the defect.", "bonds_and_near_distances_that_change_most_Å_from_0_to_-1": ["N2–Hf1 2.038 → 2.155", "N8–Hf1 2.952 → 3.036", "Al5–N11 1.872 → 1.951", "Al4–N10 1.865 → 1.923", "Al3–N4 1.896 → 1.850", "Al6–N4 1.875 → 1.835"], "columns": "atom | place at x = 0, in Å from the defect's middle | move to x = 1, in Å | moments at x = 0 and 1, in μB | Bader charges likewise", "nearest_atoms": ["H1 | 0.75 0.43 0.34 | 0.00 -0.02 -0.01 | 0.00 0.00 | -0.73 -0.74", "Hf1 | -0.75 -0.43 -0.34 | 0.03 -0.13 0.05 | 0.00 0.34 | 2.38 2.01", "Al1 | 2.24 -0.41 -0.24 | 0.01 0.01 -0.01 | 0.00 0.01 | 2.49 2.49", "Al2 | 0.77 2.15 -0.24 | -0.03 -0.03 -0.01 | 0.00 0.00 | 2.49 2.49", "N1 | 0.86 -1.51 -0.97 | 0.07 0.01 -0.05 | 0.00 0.02 | -2.27 -2.32", "N2 | -0.88 1.50 -0.97 | -0.02 -0.02 0.01 | 0.00 0.03 | -2.27 -2.34", "N3 | -0.85 -0.49 1.74 | 0.02 0.03 0.07 | 0.00 0.02 | -2.29 -2.32", "N4 | -2.50 -1.44 -0.90 | -0.06 0.05 -0.07 | 0.00 0.05 | -2.34 -2.41", "N5 | 2.36 1.36 -0.92 | 0.00 0.01 0.00 | 0.00 0.00 | -2.47 -2.47", "N6 | 2.32 -0.49 1.68 | 0.00 0.00 0.00 | 0.00 0.00 | -2.47 -2.47", "N7 | 0.74 2.25 1.69 | 0.00 0.00 -0.01 | 0.00 0.00 | -2.47 -2.47", "N8 | -0.82 -0.48 -3.29 | 0.00 0.00 -0.03 | 0.00 0.00 | -2.48 -2.48", "Al3 | -2.42 -1.40 -2.79 | -0.01 0.02 -0.03 | 0.00 0.01 | 2.48 2.48", "Al4 | 0.76 -3.24 -0.28 | -0.08 0.05 0.02 | 0.00 0.10 | 2.48 2.46", "Al5 | -2.41 -3.21 -0.27 | 0.10 0.10 0.02 | 0.00 0.12 | 2.48 2.45", "Al6 | -3.98 -0.48 -0.27 | 0.00 0.02 -0.02 | 0.00 0.01 | 2.48 2.48", "N9 | -0.83 -4.07 -0.86 | 0.00 -0.06 -0.05 | 0.00 0.05 | -2.48 -2.53", "N10 | 2.31 -4.11 -0.86 | -0.03 0.02 0.02 | 0.00 0.00 | -2.48 -2.48", "N11 | -3.96 -4.08 -0.86 | 0.04 0.04 0.02 | 0.00 0.00 | -2.48 -2.48"]}, "curves_in_HSE06": {"columns": "x | Q in u½Å | the cell's energy in eV above its own minimum, of Hf_Al–H_i(0) | of Hf_Al–H_i(-1). Brackets mark a point that the curve leaves out, as one charge's electrons are changing their state there or before it, and a dash one that wasn't obtained.", "points": ["-1.64 | -3.97 | 2.607 | –", "-1.21 | -2.93 | 1.405 | –", "-0.80 | -1.93 | 0.604 | –", "-0.39 | -0.94 | 0.142 | (0.796)", "0.00 | 0.00 | 0.000 | (0.550)", "0.25 | 0.60 | 0.058 | 0.374", "0.50 | 1.21 | 0.230 | 0.186", "0.75 | 1.81 | 0.516 | 0.050", "1.00 | 2.42 | 0.915 | 0.000", "1.42 | 3.44 | 1.850 | 0.161", "1.81 | 4.38 | 2.989 | 0.613", "2.21 | 5.35 | 4.438 | 1.410", "2.63 | 6.35 | 6.234 | 2.608"]}, "repeats": {"HSE06_in_72_sites_at_one_k_point": {"level_above_valence_band_eV": 5.37, "distance_u½Å": 2.34, "relaxation_energies_eV": [1.11, 0.74], "barriers_eV": {"electron": 0.14, "hole": "over 2.5"}, "sum_of_that_cell's_own_two_relaxation_energies_at_those_structures_eV": {"HSE06 in our DFT code": 1.332, "HSE06 in VASP 6.6.1, at 600 eV": 1.334, "the RPA on HSE06's orbitals, in our DFT code, for which one k-point is rough, above all in a narrow gap": 1.414}}, "HSE06_in_320_sites_at_one_k_point": {"note": "A relaxation energy is a rough one, from an extended curve.", "level_above_valence_band_eV": 5.42, "distance_u½Å": 2.45, "relaxation_energies_eV": [1.12, 0.81], "barriers_eV": {"electron": 0.17, "hole": "over 2.5"}, "cross_sections_at_300_K_cm²": {"electron": 9.1e-17, "hole": "under 1e-24"}}, "electron's_barrier_in_HSE06_by_a_search_in_all_coordinates_eV": "0.13"}, "host_crystal": {"primitive_cell_Å": ["3.1071 0.0000 0.0000", "-1.5536 2.6908 0.0000", "0.0000 0.0000 4.9789"], "supercell_matrix": [[-4, 0, 0], [1, -2, 2], [2, 5, 0]], "nearest_image_Å": 12.4, "means_over_directions_in_r²SCAN": {"optical_permittivity": 4.24, "static_permittivity": 8.23, "mean_longitudinal_optical_phonon_meV": 113}, "masses_of_one_band_and_valley_in_HSE06": {"electron": {"density_of_states": 0.3, "harmonic_mean": 0.3}, "hole": {"density_of_states": 1.6, "harmonic_mean": 0.64}}}, "notes_on_the_results": {"notes_with_values_in_HSE06_unless_they_name_another_method": ["In HSE06, DD-r²SCAN, HISS and r²SCAN the carrier changes its orbital on the defect between the minima. The curves keep to one orbital, so barriers beyond that change are less sure."]}, "run_times": ["HSE06 relaxation and search for lower electronic states in our DFT code, 3 runs (161 atoms): 17 to 21 s each on one H100.", "HSE06 in our DFT code: both charges' relaxations, the points of both curves, and the searches for lower electronic states, 3 runs (73 to 321 atoms): 67 to 317 s each on one H100.", "HSE06 relaxation of the perfect supercell, and band edges in the primitive cell, in our DFT code, 3 runs (72 to 320 atoms): 11 to 24 s each on one H200.", "HSE06 electron–phonon couplings with the band edges in our DFT code, 2 runs (161 to 321 atoms): 89 to 270 s each on one H100.", "DD-r²SCAN in our DFT code: both charges' relaxations, the points of both curves, and the searches for lower electronic states (161 atoms): 204 s on one H100.", "DD-r²SCAN relaxation of the perfect supercell, and band edges in the primitive cell, in our DFT code (160 atoms): 17 s on one H200.", "HISS in our DFT code: both charges' relaxations, the points of both curves, and the searches for lower electronic states (161 atoms): 184 s on one H100.", "HISS relaxation of the perfect supercell, and band edges in the primitive cell, in our DFT code (160 atoms): 34 s on one H200.", "r²SCAN in our DFT code: both charges' relaxations, the points of both curves, and the searches for lower electronic states (161 atoms): 481 s on 32 vCPUs (Intel Xeon 6975P-C).", "r²SCAN relaxation of the perfect supercell, and band edges in the primitive cell, in our DFT code (160 atoms): 12 s on one H200.", "HSE06 search for the two states' crossing in all coordinates, in our DFT code (161 atoms): 288 s on one H100.", "two points in the RPA on HSE06's orbitals in our DFT code, in the small cell, 2 runs (73 atoms): 86 to 155 s each on one H100."]}